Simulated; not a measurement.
{"series": "The Lu–Zn system: Hall coefficients", "what_changes": "the structure, and the share of Zn where the formulas differ", "about": "These values are gathered from the members' own records, and the series may have further members that aren't given here. A pair of members is compared in the methods that have both. The methods disagree on it if two put it in opposite orders, each by more than any stated margin, and it's otherwise too close to tell if one is within that margin. Signs are counted likewise. A percentage is null where the mean size is within the margin. Agreement between methods doesn't show that they're right.", "quantities": [{"quantity": "the mean weak-field Hall coefficient at 295 K, for equal mean free paths, in 1e-10 m³/C", "methods_and_checks": ["Plane-wave PAW DFT, on perfect crystals at zero pressure, some of which may really be disordered, or stable only at another pressure or temperature. The main method is r²SCAN. Every method takes the main one's 0 K lattice. The transport is semiclassical, and the scattering isn't calculated: all states are assumed to have equal paths. The mean is a third of the Hall tensor's trace, and is negative for electrons. Our Hall coefficients missed their lab check, which was fixed beforehand for equal paths. In 15 nonmagnetic compounds at room temperature, two of them silicides and none an aluminide, the main method's differed from the measured ones by a median 59%, with one sign wrong, and 5 of 14 elements' signs were wrong too. For equal times the compounds' differed by 57%, with no sign wrong. With the phonons' own scattering they differed by 39%, with no sign wrong, in the 14 that gave a value. Most of the measurements are of films or were read off figures, and three doubtful ones were left out. Other studies of three of our worst misses, which we looked for only afterwards, differ from those used by up to tenfold and lie nearer to ours, so these figures may overstate our errors up to twofold."], "members": [{"member": "LuZn (Pm-3m)", "note": "The mean Hall coefficient's sign depends on the scattering: r²SCAN's for equal paths is the opposite of that for the phonons' own scattering in r²SCAN, PBEsol and RPBE, and so may be wrong.", "r²SCAN": 1.17, "PBEsol": 0.816, "LAK": 1.24, "HSE06": 1.14, "r²SCAN with spin–orbit coupling": 1.09}, {"member": "LuZn2 (Imma)", "note": "In HSE06 the program warned of a possible lower state, with a gap or unpaired spins, though true metals can get that warning too. None was searched for. In r²SCAN its bands' parts of the mean Hall coefficient for equal paths nearly cancel, so unequal scattering could change even its sign.", "r²SCAN": 0.99, "PBEsol": 0.643, "LAK": 1.17, "HSE06": 1.26, "r²SCAN with spin–orbit coupling": 1.04}, {"member": "LuZn3 (Pnma)", "note": "In HSE06 the program warned of a possible lower state, with a gap or unpaired spins, though true metals can get that warning too. None was searched for. For a field along at least one axis, the Hall coefficient's sign depends on the scattering.", "r²SCAN": 2.83, "PBEsol": 2.78, "LAK": 2.82, "HSE06": 2.19, "r²SCAN with spin–orbit coupling": 2.81}, {"member": "Lu2Zn17 (R-3m)", "note": "In HSE06 the program warned of a possible lower state, with a gap or unpaired spins, though true metals can get that warning too. None was searched for. The mean Hall coefficient's sign depends on the scattering: r²SCAN's for equal paths is the opposite of that for equal times, and so may be wrong. In r²SCAN its bands' parts of the mean Hall coefficient for equal paths nearly cancel, so unequal scattering could change even its sign.", "r²SCAN": 1.78, "PBEsol": 2.02, "LAK": 1.6, "HSE06": 1.65, "r²SCAN with spin–orbit coupling": 1.78}, {"member": "LuZn12 (I4/mmm)", "note": "The mean Hall coefficient's sign depends on the scattering: r²SCAN's for equal paths is the opposite of that for equal times, and so may be wrong. In r²SCAN its bands' parts of the mean Hall coefficient for equal paths nearly cancel, so unequal scattering could change even its sign.", "r²SCAN": 0.968, "PBEsol": 0.619, "LAK": 0.875, "HSE06": 0.873, "r²SCAN with spin–orbit coupling": 0.961}], "agreement": {"margin": 0.05, "all methods": {"on_each_member's_sign": {"agree": 5, "disagree": 0}, "on_each_pair's_order": {"agree": 8, "disagree": 1, "too_close_to_tell": 1}}, "PBEsol against r²SCAN": {"on_each_member's_sign": {"agree": 5, "disagree": 0}, "on_each_pair's_order": {"agree": 9, "disagree": 0, "too_close_to_tell": 1}, "mean_difference": -0.172, "mean_absolute_difference_as_percent_of_the_mean_size": 17.3, "mean_absolute_difference_in_changes_between_members_as_percent_of_their_mean_size": 32.9}, "LAK against r²SCAN": {"on_each_member's_sign": {"agree": 5, "disagree": 0}, "on_each_pair's_order": {"agree": 9, "disagree": 0, "too_close_to_tell": 1}, "mean_difference": -0.0066, "mean_absolute_difference_as_percent_of_the_mean_size": 6.9, "mean_absolute_difference_in_changes_between_members_as_percent_of_their_mean_size": 19.6}, "HSE06 against r²SCAN": {"on_each_member's_sign": {"agree": 5, "disagree": 0}, "on_each_pair's_order": {"agree": 8, "disagree": 1, "too_close_to_tell": 1}, "mean_difference": -0.125, "mean_absolute_difference_as_percent_of_the_mean_size": 15.1, "mean_absolute_difference_in_changes_between_members_as_percent_of_their_mean_size": 42.5}, "r²SCAN with spin–orbit coupling against r²SCAN": {"on_each_member's_sign": {"agree": 5, "disagree": 0}, "on_each_pair's_order": {"agree": 8, "disagree": 0, "too_close_to_tell": 2}, "mean_difference": -0.0114, "mean_absolute_difference_as_percent_of_the_mean_size": 2.0, "mean_absolute_difference_in_changes_between_members_as_percent_of_their_mean_size": 6.2}}}, {"quantity": "the mean weak-field Hall coefficient at 295 K, for equal relaxation times, in 1e-10 m³/C", "methods_and_checks": ["Plane-wave PAW DFT, on perfect crystals at zero pressure, some of which may really be disordered, or stable only at another pressure or temperature. The main method is r²SCAN. Every method takes the main one's 0 K lattice. The transport is semiclassical, and the scattering isn't calculated: all states are assumed to have equal times. The mean is a third of the Hall tensor's trace, and is negative for electrons. Our Hall coefficients missed their lab check, which was fixed beforehand for equal paths. In 15 nonmagnetic compounds at room temperature, two of them silicides and none an aluminide, the main method's differed from the measured ones by a median 59%, with one sign wrong, and 5 of 14 elements' signs were wrong too. For equal times the compounds' differed by 57%, with no sign wrong. With the phonons' own scattering they differed by 39%, with no sign wrong, in the 14 that gave a value. Most of the measurements are of films or were read off figures, and three doubtful ones were left out. Other studies of three of our worst misses, which we looked for only afterwards, differ from those used by up to tenfold and lie nearer to ours, so these figures may overstate our errors up to twofold."], "members": [{"member": "LuZn (Pm-3m)", "note": "The mean Hall coefficient's sign depends on the scattering: r²SCAN's for equal paths is the opposite of that for the phonons' own scattering in r²SCAN, PBEsol and RPBE, and so may be wrong.", "r²SCAN": 0.989, "PBEsol": 0.655, "LAK": 0.821, "HSE06": 0.756, "r²SCAN with spin–orbit coupling": 1.06}, {"member": "LuZn2 (Imma)", "note": "In HSE06 the program warned of a possible lower state, with a gap or unpaired spins, though true metals can get that warning too. None was searched for. In r²SCAN its bands' parts of the mean Hall coefficient for equal paths nearly cancel, so unequal scattering could change even its sign.", "r²SCAN": 2.05, "PBEsol": 1.6, "LAK": 2.14, "HSE06": 2.25, "r²SCAN with spin–orbit coupling": 2.08}, {"member": "LuZn3 (Pnma)", "note": "In HSE06 the program warned of a possible lower state, with a gap or unpaired spins, though true metals can get that warning too. None was searched for. For a field along at least one axis, the Hall coefficient's sign depends on the scattering.", "r²SCAN": 3.31, "PBEsol": 3.19, "LAK": 3.25, "HSE06": 2.74, "r²SCAN with spin–orbit coupling": 3.31}, {"member": "Lu2Zn17 (R-3m)", "note": "In HSE06 the program warned of a possible lower state, with a gap or unpaired spins, though true metals can get that warning too. None was searched for. The mean Hall coefficient's sign depends on the scattering: r²SCAN's for equal paths is the opposite of that for equal times, and so may be wrong. In r²SCAN its bands' parts of the mean Hall coefficient for equal paths nearly cancel, so unequal scattering could change even its sign.", "r²SCAN": -0.392, "PBEsol": -0.002, "LAK": -0.3, "HSE06": -0.318, "r²SCAN with spin–orbit coupling": -0.41}, {"member": "LuZn12 (I4/mmm)", "note": "The mean Hall coefficient's sign depends on the scattering: r²SCAN's for equal paths is the opposite of that for equal times, and so may be wrong. In r²SCAN its bands' parts of the mean Hall coefficient for equal paths nearly cancel, so unequal scattering could change even its sign.", "r²SCAN": -1.17, "PBEsol": -0.976, "LAK": -1.25, "HSE06": -1.22, "r²SCAN with spin–orbit coupling": -1.19}], "agreement": {"margin": 0.05, "all methods": {"on_each_member's_sign": {"agree": 4, "disagree": 0, "too_close_to_tell": 1}, "on_each_pair's_order": {"agree": 10, "disagree": 0}}, "PBEsol against r²SCAN": {"on_each_member's_sign": {"agree": 4, "disagree": 0, "too_close_to_tell": 1}, "on_each_pair's_order": {"agree": 10, "disagree": 0}, "mean_difference": -0.064, "mean_absolute_difference_as_percent_of_the_mean_size": 18.8, "mean_absolute_difference_in_changes_between_members_as_percent_of_their_mean_size": 19.4}, "LAK against r²SCAN": {"on_each_member's_sign": {"agree": 5, "disagree": 0}, "on_each_pair's_order": {"agree": 10, "disagree": 0}, "mean_difference": -0.0252, "mean_absolute_difference_as_percent_of_the_mean_size": 6.2, "mean_absolute_difference_in_changes_between_members_as_percent_of_their_mean_size": 6.1}, "HSE06 against r²SCAN": {"on_each_member's_sign": {"agree": 5, "disagree": 0}, "on_each_pair's_order": {"agree": 10, "disagree": 0}, "mean_difference": -0.116, "mean_absolute_difference_as_percent_of_the_mean_size": 14.2, "mean_absolute_difference_in_changes_between_members_as_percent_of_their_mean_size": 16.2}, "r²SCAN with spin–orbit coupling against r²SCAN": {"on_each_member's_sign": {"agree": 5, "disagree": 0}, "on_each_pair's_order": {"agree": 10, "disagree": 0}, "mean_difference": 0.0126, "mean_absolute_difference_as_percent_of_the_mean_size": 1.8, "mean_absolute_difference_in_changes_between_members_as_percent_of_their_mean_size": 2.0}}}, {"quantity": "the transverse magnetoresistance at 295 K, in 10 T and for a path of 10 nm, in %", "methods_and_checks": ["Plane-wave PAW DFT, on perfect crystals at zero pressure, some of which may really be disordered, or stable only at another pressure or temperature. The main method is r²SCAN. Every method takes the main one's 0 K lattice. The transport is semiclassical, and the scattering isn't calculated: all states are assumed to have equal paths. It's a mean over three axes at right angles, and has no lab check."], "members": [{"member": "LuZn (Pm-3m)", "r²SCAN": 1.4, "PBEsol": 1.6, "LAK": 1.3, "HSE06": 1.3, "r²SCAN with spin–orbit coupling": 1.1}, {"member": "LuZn2 (Imma)", "note": "In HSE06 the program warned of a possible lower state, with a gap or unpaired spins, though true metals can get that warning too. None was searched for.", "r²SCAN": 1.1, "PBEsol": 1.4, "LAK": 0.96, "HSE06": 1.0, "r²SCAN with spin–orbit coupling": 1.1}, {"member": "LuZn3 (Pnma)", "note": "In HSE06 the program warned of a possible lower state, with a gap or unpaired spins, though true metals can get that warning too. None was searched for.", "r²SCAN": 2.8, "PBEsol": 2.8, "LAK": 2.9, "HSE06": 2.7, "r²SCAN with spin–orbit coupling": 4.5}, {"member": "Lu2Zn17 (R-3m)", "note": "In HSE06 the program warned of a possible lower state, with a gap or unpaired spins, though true metals can get that warning too. None was searched for.", "r²SCAN": 4.7, "PBEsol": 4.8, "LAK": 4.3, "HSE06": 4.5, "r²SCAN with spin–orbit coupling": 4.6}, {"member": "LuZn12 (I4/mmm)", "r²SCAN": 3.1, "PBEsol": 3.2, "LAK": 3.0, "HSE06": 3.1, "r²SCAN with spin–orbit coupling": 3.0}], "agreement": {"margin": 0.01, "all methods": {"on_each_member's_sign": {"agree": 5, "disagree": 0}, "on_each_pair's_order": {"agree": 8, "disagree": 1, "too_close_to_tell": 1}}, "PBEsol against r²SCAN": {"on_each_member's_sign": {"agree": 5, "disagree": 0}, "on_each_pair's_order": {"agree": 10, "disagree": 0}, "mean_difference": 0.14, "mean_absolute_difference_as_percent_of_the_mean_size": 5.3, "mean_absolute_difference_in_changes_between_members_as_percent_of_their_mean_size": 7.9}, "LAK against r²SCAN": {"on_each_member's_sign": {"agree": 5, "disagree": 0}, "on_each_pair's_order": {"agree": 10, "disagree": 0}, "mean_difference": -0.128, "mean_absolute_difference_as_percent_of_the_mean_size": 6.4, "mean_absolute_difference_in_changes_between_members_as_percent_of_their_mean_size": 11.7}, "HSE06 against r²SCAN": {"on_each_member's_sign": {"agree": 5, "disagree": 0}, "on_each_pair's_order": {"agree": 10, "disagree": 0}, "mean_difference": -0.1, "mean_absolute_difference_as_percent_of_the_mean_size": 3.8, "mean_absolute_difference_in_changes_between_members_as_percent_of_their_mean_size": 4.5}, "r²SCAN with spin–orbit coupling against r²SCAN": {"on_each_member's_sign": {"agree": 5, "disagree": 0}, "on_each_pair's_order": {"agree": 8, "disagree": 1, "too_close_to_tell": 1}, "mean_difference": 0.24, "mean_absolute_difference_as_percent_of_the_mean_size": 16.8, "mean_absolute_difference_in_changes_between_members_as_percent_of_their_mean_size": 46.1}}}]}